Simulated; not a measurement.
{"formula": "Be2SnGeAs4", "space_group": "I-4", "property": "second-order optical susceptibility", "method": {"name": "r²SCAN perturbation theory to third order, for the electrons at low frequency with the ions held", "program": "The DFT code, with our own scripts for the figures over directions", "known_error": "In our tests on CdTe, ZnGeP₂, GaAs and ZnO, whose gaps in r²SCAN are under 1.5 eV, the largest entries were 1.2, 1.2, 1.35 and 3.2 times those measured with infrared light (ZnO's by Zu et al., arXiv:2304.14532), and a smaller entry was far rougher."}, "notes": ["The response has local fields but no excitons, and keeps r²SCAN's own gap, which is about 1.0 eV on its k-mesh, though a mesh can miss the band edges.", "d is half of χ⁽²⁾, in Voigt's notation with x, y and z along a, b and c. Symmetry, and Kleinman's at low frequency, gives the entries that aren't listed, and all change sign in the inverted crystal.", "A powder's d is Kurtz and Perry's root mean square over orientations, which ignores phase matching. The largest d is a size, without its sign.", "The values leave out spin–orbit coupling.", "The remaining notes are on the crystal's structure and ground state.", "With spin–orbit coupling a gap in r²SCAN is usually too narrow, so it needn't be nearer the real one than the gap without."], "values": {"powder_d_pm_per_V": 45.1, "largest_d_with_pump_and_harmonic_polarised_alike_pm_per_V": 61.6, "light_polarised_for_that_d": "at θ = 55° from z and φ = −40° from x", "d_pm_per_V": {"d14": 52.6, "d31": -9.15}, "refractive_indices_for_light_polarised": {"across c": 3.394, "along c": 3.329}, "miller_ratio_pm_per_V": 0.04}, "structure": {"cell": {"a": 5.509, "c": 11.079}, "sites": [["Be", "2a", 0, 0, 0], ["Be", "2c", 0, 0.5, 0.25], ["Sn", "2b", 0, 0, 0.5], ["Ge", "2d", 0, 0.5, 0.75], ["As", "8g", 0.21, 0.2363, 0.1298]], "relaxed_in": "r²SCAN", "starting_structure": "a calculated one from the Open Quantum Materials Database"}, "ground_state": {"method": "r²SCAN", "program": "dft", "energy_above_hull_meV_per_atom": 11, "magnetic_order": "none"}, "notes_on_the_results": {"notes": ["Miller's ratio is the powder's d over the cube of the mean linear susceptibility. The run bounds its own numerical error at 0.03 pm/V in an entry of d.", "The remaining notes are on the crystal's structure and ground state.", "At its size, the gap in r²SCAN is typically 20 to 40% too narrow, by our tests, and can be under half the real one."]}, "run_times": {"this_property": ["r²SCAN DFPT Raman tensors and χ⁽²⁾ with their ground state (8 atoms, 4×4×4 k-mesh, 11×11×11 k-mesh for the density and further k-points of its own for the field's response): 8.2 min on 16 vCPUs (AMD EPYC)."]}}